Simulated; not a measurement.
{"formula": "Mn2GeSe4", "space_group": "Pnma", "property": "relaxed structure and formation energy", "method": {"name": "r²SCAN", "program": "dft", "known_error": "On compounds other than oxides and halides in our tests, it missed measured formation enthalpies by 0.06 eV per atom and volumes by 1.6% on average. Its competing phases and elements may have used any of our builds. Put on one zero, their energies agreed within 0.13 meV per atom in nine of ten, but about one magnetic run in fifty ended in another state."}, "notes": ["A learned potential took the relaxation's first steps, and DFT finished it. No distortion of lower symmetry was looked for, except any that an order of spins or orbitals brings, so the crystal may be unstable against one.", "The hull is built from a list of measured and predicted phases of these elements, in the same method. Most of those were relaxed by a learned potential and then loosely by DFT, which in a few left the potential's cell as it was.", "In our tests the cohesive energies of 22 transition metals missed by 0.4 eV per atom on average, and a compound carries its elements' errors in proportion.", "A label such as Mn1 counts that element's sites, in the structure's order.", "Our list of phases has no other structure of this formula, so none was compared.", "A non-collinear magnetic order, of which none was calculated, may be lower.", "r²SCAN can choose the wrong magnetic order, or give one to a crystal that really has none."], "caution": "Some of these results are doubtful; see the notes after them.", "values": {"formation_energy_eV_per_atom": -0.667, "energy_above_hull_meV_per_atom": 6, "cohesive_energy_eV_per_atom": 3.59, "band_gap_eV": 0.6, "gap_is_direct": false, "least_direct_gap_eV": 0.65, "density_g_per_cm3": 5.04, "volume_Å3_per_atom": 23.47, "magnetic_order": "antiferromagnetic", "kind_of_order_is_decided_in_this_method": true, "net_moment_μB_per_formula_unit": 0.0, "dimensions_of_bonding": 3, "is_polar": false, "nearest_neighbours_Å": {"Ge–Se": 2.34, "Mn–Se": 2.64}, "neighbours": {"Mn1": "6 Se (2 at 2.68, 2 at 2.70 and 2 at 2.74 Å) [MnSe₆ octahedron, angles 83 to 97°]", "Mn2": "6 Se (1 at 2.64, 3 at 2.72 and 2 at 2.77 Å) [MnSe₆ octahedron, angles 82 to 98°]", "Ge": "4 Se (1 at 2.34 and 3 at 2.38 Å) [GeSe₄ tetrahedron, angles 102 to 116°]", "Se1": "1 Ge at 2.38 Å and 3 Mn (1 at 2.64 and 2 at 2.70 Å)", "Se2": "1 Ge at 2.34 Å and 3 Mn (2 at 2.68 and 1 at 2.72 Å)", "Se3": "1 Ge at 2.38 Å and 3 Mn (1 at 2.72, 1 at 2.74 and 1 at 2.77 Å)"}, "shortest_distances_of_other_pairs_Å": {"Mn–Ge": 3.46, "Mn–Mn": 3.89}, "lowest_mixture_of_other_formulas": [{"formula": "MnSe", "space_group": "F-43m", "share_of_atoms": 0.571, "formation_energy_eV_per_atom": -0.94, "structure_is_from": "the Materials Project"}, {"formula": "GeSe2", "space_group": "P2_1/c", "share_of_atoms": 0.429, "formation_energy_eV_per_atom": -0.317, "structure_is_from": "the Materials Project"}], "energy_above_that_mixture_meV_per_atom": 6}, "measured": ["Measured at an unlisted temperature: a = 13.350 Å, b = 7.765 Å and c = 6.307 Å (Deiseroth et al., Zeitschrift für anorganische und allgemeine Chemie 631, 448, 2005; COD 1536321). The relaxed volume is 0.5% larger. In the measured cell, the relaxed fractional coordinates put every atom within 0.03 Å of its measured place.", "Measured on Mn2GeSe4 (orthorhombic): density 5.062 g/cm³ (X-ray density from lattice parameters).", "Measured: volume 23.35 Å³/atom (diffraction)."], "structure": {"cell": {"a": 13.373, "b": 7.771, "c": 6.324}, "sites": [["Mn", "4a", 0, 0, 0], ["Mn", "4c", 0.2309, 0.25, 0.4962], ["Ge", "4c", 0.4119, 0.25, 0.9121], ["Se", "4c", 0.0732, 0.25, 0.7472], ["Se", "4c", 0.4074, 0.25, 0.2823], ["Se", "8d", 0.1686, 0.5128, 0.2458]], "relaxed_in": "r²SCAN", "before_relaxation": {"source": "a measured one from the Crystallography Open Database", "space_group": "Pnma", "cell": {"a": 13.35, "b": 7.765, "c": 6.307}, "sites": [["Mn", "4a", 0, 0, 0], ["Mn", "4c", 0.2305, 0.25, 0.4952], ["Ge", "4c", 0.4111, 0.25, 0.9108], ["Se", "4c", 0.0715, 0.25, 0.7467], ["Se", "4c", 0.4069, 0.25, 0.2781], ["Se", "8d", 0.1689, 0.5146, 0.2452]]}}, "notes_on_the_results": {"notes": ["Through its 6 Se, Mn1 shares edges with 4 Mn and 2 Ge, and corners with 4 Mn (Mn–Se–Mn 124 to 130°) and 2 Ge. Through its 6 Se, Mn2 shares edges with 2 Mn and 1 Ge, and corners with 8 Mn (Mn–Se–Mn 124 to 133°) and 4 Ge. Through its 4 Se, Ge shares edges with 3 Mn, and corners with 6 Mn.", "The formation energy is relative to antiferromagnetic δ-Mn (lower in r²SCAN than its usual form), diamond Ge and trigonal Se.", "The MnSe in the mixture lies 40 meV per atom below its usual form, which is in space group Fm-3m (COD 1541251).", "The relaxed crystal is itself among the listed phases, one from the Materials Project, and the Materials Project or the COD lists a sample in its space group.", "The band gap is indirect, from Γ to a point near k = (0.09, 0, 0.37). The least direct gap lies at Γ. Here k is in the reciprocal axes of the conventional cell.", "Without a U, the gap in r²SCAN of a compound with moments on an open d shell can be several times too narrow."]}, "run_times": {"relaxation_and_ground_state": ["The learned potential PET-OMat, first guess at the structure, which DFT may not use (28 atoms): 8 s on 4 vCPUs (AMD EPYC).", "r²SCAN single point (28 atoms, 18 k-points, spin-polarised): 82 s on 4 vCPUs (AMD EPYC).", "r²SCAN single point, 43 runs (spin-polarised): from 17 s to 69 s (both of those: 28 atoms, 36 k-points, light settings) on 16 vCPUs, summing to 27 min.", "r²SCAN relaxation, 3 runs (28 atoms, spin-polarised): from 43 s (36 k-points, 5 steps) to 85 s (64 k-points, 6 steps) on 16 vCPUs (AMD EPYC), summing to 2.9 min.", "r²SCAN single point with band energies, 3 runs (28 atoms, 72 k-points, spin-polarised): from 47 s (bands at 10 k-points) to 2.2 min (bands at 94 k-points) on 16 vCPUs (AMD EPYC), summing to 3.9 min.", "Together these used 9.0 vCPU-hours."]}}